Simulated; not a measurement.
{"formula": "Na3Ca3OsO8", "space_group": "R-3m", "property": "refractive index and optical absorption", "method": {"name": "r²SCAN by independent particles, moved to HSE06's gap, without excitons, local fields, phonons or spin–orbit coupling", "program": "dft", "known_error": "In our test on PbTe, whose gap spin–orbit coupling nearly closes, this method falsely made it a solar cell of 28% efficiency."}, "notes": ["Spin–orbit coupling, which is left out, may change the gap and this spectrum.", "The onsets share the error of HSE06's gap. In our one test on a magnet of a 4d or 5d metal HSE06's gap was about 2 eV wider than the measured one, and in 44 magnetic insulators of 3d metals it missed by 0.7 eV on average.", "Coordinates of k are in the reciprocal axes of the conventional cell.", "The remaining notes are on the crystal's structure and ground state.", "The magnetic orders were compared without spin–orbit coupling, which is strong on Os, and can change which is lowest.", "r²SCAN can choose the wrong magnetic order, or give one to a crystal that really has none."], "caution": "Some of these results are doubtful; see the notes after them.", "values": {"refractive_index_at_long_wavelengths": 2.39, "electronic_permittivity": 5.77, "refractive_index_at_589_nm": 2.29, "refractive_index_at_589_nm_by_polarisation": {"across c": 2.32, "along c": 2.21}, "birefringence_at_long_wavelengths": 0.431, "birefringence_at_589_nm": 0.112, "abbe_number": null, "onset_of_direct_absorption_at_1_per_μm_eV": 1.28, "onset_above_band_gap_eV": 0.06, "onset_of_direct_absorption_at_10_per_μm_eV": 1.3, "direct_absorption_at_589_nm_per_μm": 8.0, "efficiency_of_an_ideal_solar_cell_0.5_μm_thick_by_direct_absorption_percent": 24.8}, "structure": {"cell": {"a": 6.677, "c": 16.344}, "sites": [["Na", "9d", 0.5, 0, 0.5], ["Ca", "9e", 0.5, 0, 0], ["Os", "3a", 0, 0, 0], ["O", "6c", 0, 0, 0.26], ["O", "18h", 0.1358, 0.8642, 0.0653]], "relaxed_in": "r²SCAN", "starting_structure": "a calculated one from the Alexandria database"}, "ground_state": {"method": "r²SCAN", "program": "dft", "energy_above_hull_meV_per_atom": 49, "magnetic_order": "ferromagnetic", "kind_of_order_is_decided_in_this_method": false}, "notes_on_the_results": {"notes": ["Spin–orbit coupling takes much of r²SCAN's gap, so this spectrum, which lacks it, may be far from the real one.", "Every transition is moved up by 1.11 eV, which makes the least direct gap 1.28 eV, as in HSE06. The band gap in HSE06 is 1.22 eV, and without phonons nothing is absorbed between the two.", "The transition across r²SCAN's least direct gap, at the zone-boundary point k = (0.5, 0, 0.5), is forbidden or nearly so: its Kane energy 2|p|²/m is under 0.01 eV. No transition at that point up to 3.0 eV higher has a mean Kane energy of 1 eV. But absorption is strong just above that gap, so the transition across the least direct gap doesn't describe the edge.", "Up to 8 eV, the mean ε₂, smoothed by 0.1 eV, has 5 peaks, of which the lowest in energy and the most prominent are 10 at 1.4 eV, 3.6 at 2.4 eV, 5.1 at 4.2 eV and 3.1 at 7.9 eV.", "Light of 589 nm lies above the direct gap, so the index there is the real part of a complex one, which we haven't tested and which can change fast with the wavelength. The mean index doesn't rise from 656 nm to 486, where it is 2.16 and 1.80, so it has no Abbe number.", "The mean indices, the absorption, its onsets and the efficiency are from n and k averaged over the three principal polarisations, whose permittivities are the eigenvalues of the complex tensor. The electronic permittivity is the mean of those eigenvalues in the static limit, and so needn't be the mean index squared. At 589 nm the three polarisations have indices of 2.21, 2.32 and 2.32, and coefficients 4πk/λ of 2.8, 11 and 11 per μm. Where the polarisations differ much, a real film or powder can be far from their mean, depending on its grains' size and orientation.", "Sunlight (AM1.5G) offers 39.1 mA/cm² above the band gap of 1.22 eV, of which a film 500 nm thick on a mirror, with no reflection at its front, absorbs 29.5 by direct transitions. With only the radiative loss of a perfect absorber with that gap, a film's efficiency would be 24.8%. That is as uncertain as the absorption near the edge.", "The shift exceeds the gap that it corrects, so the strength of the absorption near the edge is uncertain. Where that absorption is strong, the index is uncertain too, even at long wavelengths. A first run for the transitions at the least direct gap, which isn't listed, settled in another electronic state. It was repeated from the ground state's saved density, and its time includes finding that density again. That density is from an SCF without the optical output, with a smearing of 0.05 eV, starting moments of up to 0.80 μB (the ground state's reach 0.44) and the setting algorithm: direct_min, after 3 other starts had missed the state. The listed iterations are the optical run's alone. In a magnet one shift for all transitions is crude, and those within an ion's own shell, which colour many such crystals, are missing. If p, d or f levels of Os form a band edge, spin–orbit coupling mixes them, which can brighten a weak or forbidden transition, though not one that parity forbids.", "HSE06 can hold up moments and open a false gap in a compound of a 4d or 5d metal that is really a metal, as many ruthenates and molybdates are.", "The remaining notes are on the crystal's structure and ground state.", "The magnetic order is undecided, since the lowest states are too close to rank with confidence.", "Without a U, the gap in r²SCAN of a compound with moments on an open d shell can be several times too narrow."]}, "run_times": {"this_property": ["HSE06 single point with band energies (15 atoms, 3×3×3 k-mesh, bands at 4 k-points, spin-polarised): 73 s on 16 vCPUs (Intel Xeon).", "PBEsol+U single point, 2 runs (15 atoms, 16 k-points, spin-polarised): 6 to 7 s each on 4 vCPUs (Intel Xeon).", "PBEsol+U search for the lowest filling of the orbitals (15 atoms, 16 k-points, spin-polarised, light settings): 69 s on 4 vCPUs (Intel Xeon).", "HSE06 single point with band energies (15 atoms, 3×3×3 k-mesh, bands at 4 k-points, spin-polarised): 49 s on 16 vCPUs (Intel Xeon).", "r²SCAN single point with independent-particle optics (15 atoms, 432 k-points, 127 bands, k·p interpolation between the k-points, spin-polarised): 33 s on 16 vCPUs (Intel Xeon).", "r²SCAN single point with independent-particle optics (15 atoms, 432 k-points, 1 k-point for the optics, 38 empty bands, spin-polarised): 5.1 min on 16 vCPUs (Intel Xeon).", "Together these used 2.1 vCPU-hours."]}}